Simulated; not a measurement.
{"subject": "A step of wet etching: the Si–Si bond of SiH(SiH₃)(OH)–SiH₃, attacked in water by OH⁻, with 3 further water molecules", "context": "The cluster is a free molecule that stands for one site of silicon, with no lattice to hold it. The etchant is met in TMAH, KOH and ammonia baths. Clusters and etchants are crossed systematically, so this needn't be a workable etch, and one step's rate isn't a film's etch rate.", "cluster_smiles": "O[SiH:1]([SiH3])[SiH3:2]", "etchant_smiles": "[OH-:3]", "numbered_atoms": "1 is the centre, 2 leaves it, and 3 or an atom like it attacks. Protons on N, O, S and halogens are free to move, so the names are of the starting forms.", "total_charge": -1, "method": {"search": "A learned potential (OrbMol-v2), with a correction for the solvent that we fitted to DFT, searched at random for the complexes, intermediates and saddles, with protons passing directly or by way of the other molecules. It kept only paths on which the named etchant breaks the named bond, though a water may bind the centre too, and which leave the cluster's other bonds whole. So an attack by another of the molecules, on another bond or on a capping group may be faster. Most of that search ran on a quicker network that we taught to copy the potential, which then refined the lowest. All structures are closed shells, so no path by way of radicals, or of the solid's own electrons and holes, was searched.", "structures_and_vibrations": "B3LYP-D4 in PySCF, in a C-PCM continuum of water with SMD's radii (but at least 2 Å for metals), then converged the lowest candidates, followed each saddle downhill to both its ends by relaxations in short steps, and gave the vibrations, by differences of its forces. Its basis is def2-SVP on H to F, and def2-TZVP on heavier atoms without the main groups' f functions, with diffuse functions on N, chalcogens and halogens. Every structure, vibration and energy here is from DFT or beyond. ", "energies": "Final energies are single points by PySCF, in the def2-TZVPD basis with density fitting, in SMD's continuum of water at 25 °C, with SMD18's radii for Br and I and at least 2 Å for each metal. Elements past Kr have def2's scalar-relativistic core potentials, and there is no other relativity, no spin–orbit coupling and no counterpoise correction. The second continuum is C-PCM, with 1.2 times the van der Waals radii (1.32 Å for H, and at least 2.4 Å for metals) and no surface tensions. The values in a vacuum are on the same structures. There most ions with two or more negative charges don't bind their last electrons, which only the basis holds in. CCSD(T) is a composite estimate of its basis limit in a vacuum, with ωB97M-V's solvation energy added: Hartree–Fock in quadruple zeta, MP2's correlation extrapolated from triple and quadruple zeta (both by PySCF), and Psi4's DLPNO-CCSD(T) less its local MP2 in triple zeta, with its normal cut-offs, but for a tight one on pairs and looser ones on triples. The bases are jun-cc-pV(n+d)Z for H, B to F and Al to Cl, cc-pwCVnZ for the d block, and aug-cc-pwCVnZ less its highest diffuse shell for the heavier p block, with core potentials from Cu on. The d block's outer cores and the heavier p block's d shells are correlated, and other cores are frozen. On 14 small reactions of ours, the local approximation was 0.014 eV (0.6% of their mean size) from canonical CCSD(T) on average, and at most 0.04 eV (3%), and bound every complex a little too weakly.", "charges_and_bond_orders": "Charges, Wiberg's bond orders (both in intrinsic atomic orbitals) and frontier levels are ωB97M-V's in SMD. Atoms are numbered by their lines in that point's own structure, and angles are in degrees.", "free_energies": "A free energy adds to each method's energy the zero-point and thermal terms of a rigid rotor and harmonic oscillator, with Grimme's free-rotor entropy for soft modes, at 1 mol/L. Each state is the lowest arrangement that was found for it, with no symmetry number or entropy of conformers, so values are for one bond. Changes of conformer and of hydrogen bonds, the moves of protons away from an intermediate's centre or within the reactants' and products' complexes, and a metal's uptake of water are all taken to be fast.", "barriers_and_rates": "The barrier is the largest rise in free energy along the path, from the separate reactants, their complex, or any intermediate that is reached before that rise's top. B3LYP-D4, with estimated thermal terms, judges which minima off the path are so reached. But where such a minimum seemed deep enough to raise the barrier, and its way in lay within about 30 kJ/mol of that top, ωB97M-V at 25 °C settles it for all methods. Every method's barrier is along the path that is lowest by ωB97M-V, which needn't be its own lowest. Rates are Eyring's, with no tunnelling or recrossing. The continuum is that of pure water at 25 °C at every temperature, which is a rough stand-in for a hot or concentrated bath, and its own entropy is counted in the energy. Bringing molecules together costs a gas's entropy here, so a barrier from the separate reactants probably grows too fast with temperature, by roughly 15 kJ/mol in 100 K, and these rates give no reliable activation energy."}, "known_errors": "These calculations missed their check against measurements, in every method. On 31 measured rates of molecules in water, ωB97M-V's barriers are 13 kJ/mol (17%) off on average, which is over a hundredfold in rate. It orders 49 of 53 clearly different pairs of molecules' rates rightly, but its differences are about as far off as the measured ones are large. Against 19 etch rates of Si, Ge and their compounds, each taken as one site's barrier, it's 27 kJ/mol (30%) off, and orders only 16 of 21 clear pairs rightly, so it doesn't predict selectivities. Its 22 activation energies are 30 kJ/mol (51%) too low on average. No molecule tested an oxidation, fluoride's attack on Si, or any bond of Si or Ge but Si–O, and nothing tested HfO₂, ZrO₂, a low-k film or any III–V compound but AlN. For Si–Si and Si–H bonds, ωB97M-V's barriers are 4 kJ/mol (5%) off on average against five etch rates of silicon, in baths with no oxidant. Water's own path also runs in such a bath, so a barrier above water's doesn't mean that this etchant slows the step. In our own tests, three new searches in place of the one, with an earlier and less thorough way of following them up, moved 102 barriers by 4 kJ/mol (6%) on average, 13 of them by over 10, and by at most 26. Converging and vibrating the structures again in a triple-zeta basis on every atom moved 21 smaller cases' barriers by 1.2 kJ/mol (1.4%) on average, and by at most 4. The forces leave out the grid's response. Adding it, on a finer grid, moved 34 structures' free energies by 0.3 kJ/mol on average (0.4% of a typical barrier), and by at most 3.", "separate_reactants": {"about": "The zero of every level is the cluster alone at 1 mol/L, and the etchant together with its waters at 1 mol/L, each in the continuum.", "cluster": {"centre": "Si2", "centre's_charge": 0.7, "centre's_neighbours": [{"atoms": "Si2–Si4", "group": "SiH₃, which leaves", "length_ang": 2.355, "bond_order": 0.96, "charge": 0.35}, {"atoms": "Si2–O1", "group": "OH", "length_ang": 1.676, "bond_order": 0.74, "charge": -0.91, "hydrogen_bonds_accepted": 0, "angle_from_the_leaving_atom": 112}, {"atoms": "Si2–Si3", "group": "SiH₃", "length_ang": 2.355, "bond_order": 0.96, "charge": 0.35, "angle_from_the_leaving_atom": 110}, {"atoms": "Si2–H6", "group": "H", "length_ang": 1.486, "bond_order": 0.93, "charge": -0.14, "angle_from_the_leaving_atom": 109}], "highest_filled_eV": -9.28, "lowest_empty_eV": 0.769}, "etchant_with_its_waters": {"molecules": "OH⁻ + 3 H₂O", "highest_filled_eV": -9.85}}, "mechanism": "associative: the centre takes a new group, and the bond breaks afterwards", "lowest_path_found": [{"point": "the reactants' complex", "molecules": "Si₃H₇O⁻ + 4 H₂O", "free_energy_at_25_C_kJ_per_mol": {"ωB97M-V": -14.3, "PBE0-D3(BJ)": -15.8, "r²SCAN-D4": -19.3, "LC-ωPBE-D3(BJ)": -10.2, "CCSD(T)": -17.6, "ωB97M-V in C-PCM": -18.4}, "energy_without_thermal_terms_by_ωB97M-V_kJ_per_mol": -76.2, "centre": "Si2", "centre's_charge": 0.73, "centre's_neighbours": [{"atoms": "Si2–Si4", "group": "SiH₃, which leaves", "length_ang": 2.362, "bond_order": 0.94, "charge": 0.3}, {"atoms": "Si2–O1", "group": "O", "length_ang": 1.619, "bond_order": 0.89, "charge": -1.02, "hydrogen_bonds_accepted": 3, "angle_from_the_leaving_atom": 112}, {"atoms": "Si2–Si3", "group": "SiH₃", "length_ang": 2.361, "bond_order": 0.94, "charge": 0.31, "angle_from_the_leaving_atom": 107}, {"atoms": "Si2–H10", "group": "H", "length_ang": 1.501, "bond_order": 0.88, "charge": -0.19, "angle_from_the_leaving_atom": 106}]}, {"point": "saddle 1", "what": "Between the two ends of its descents, Si2–O6 forms.", "unstable_mode_per_cm": "127i", "that_mode_mostly_changes": ["Si2–O6"], "free_energy_at_25_C_kJ_per_mol": {"ωB97M-V": 34.5, "PBE0-D3(BJ)": 39.9, "r²SCAN-D4": 34.4, "LC-ωPBE-D3(BJ)": 42.0, "CCSD(T)": 40.8, "ωB97M-V in C-PCM": 31.3}, "energy_without_thermal_terms_by_ωB97M-V_kJ_per_mol": -39.6, "centre": "Si2", "centre's_charge": 0.73, "centre's_neighbours": [{"atoms": "Si2–Si4", "group": "SiH₃, which leaves", "length_ang": 2.344, "bond_order": 0.95, "charge": 0.34}, {"atoms": "Si2–O1", "group": "OH", "length_ang": 1.688, "bond_order": 0.72, "charge": -0.91, "hydrogen_bonds_accepted": 0, "angle_from_the_leaving_atom": 119}, {"atoms": "Si2–Si3", "group": "SiH₃", "length_ang": 2.35, "bond_order": 0.95, "charge": 0.34, "angle_from_the_leaving_atom": 114}, {"atoms": "Si2–O6", "group": "OH", "length_ang": 2.382, "bond_order": 0.17, "charge": -0.9, "hydrogen_bonds_accepted": 2, "angle_from_the_leaving_atom": 78}, {"atoms": "Si2–H10", "group": "H", "length_ang": 1.515, "bond_order": 0.84, "charge": -0.23, "angle_from_the_leaving_atom": 104}]}, {"point": "intermediate 1", "what": "an adduct", "molecules": "Si₃H₉O₂⁻ + 3 H₂O", "free_energy_at_25_C_kJ_per_mol": {"ωB97M-V": 12.9, "PBE0-D3(BJ)": 20.9, "r²SCAN-D4": 17.8, "LC-ωPBE-D3(BJ)": 20.7, "CCSD(T)": 19.2, "ωB97M-V in C-PCM": 7.7}, "energy_without_thermal_terms_by_ωB97M-V_kJ_per_mol": -62.3, "centre": "Si2", "centre's_charge": 0.75, "centre's_neighbours": [{"atoms": "Si2–Si4", "group": "SiH₃, which leaves", "length_ang": 2.359, "bond_order": 0.94, "charge": 0.32}, {"atoms": "Si2–O1", "group": "OH", "length_ang": 1.865, "bond_order": 0.46, "charge": -0.92, "hydrogen_bonds_accepted": 1, "angle_from_the_leaving_atom": 92}, {"atoms": "Si2–Si3", "group": "SiH₃", "length_ang": 2.365, "bond_order": 0.93, "charge": 0.28, "angle_from_the_leaving_atom": 116}, {"atoms": "Si2–O5", "group": "OH", "length_ang": 1.857, "bond_order": 0.47, "charge": -0.92, "hydrogen_bonds_accepted": 1, "angle_from_the_leaving_atom": 93}, {"atoms": "Si2–H10", "group": "H", "length_ang": 1.488, "bond_order": 0.89, "charge": -0.18, "angle_from_the_leaving_atom": 121}]}, {"point": "saddle 2", "what": "Between the two ends of its descents, Si2–Si4 breaks.", "unstable_mode_per_cm": "49i", "that_mode_mostly_changes": ["Si2–Si4"], "free_energy_at_25_C_kJ_per_mol": {"ωB97M-V": 13.5, "PBE0-D3(BJ)": 23.5, "r²SCAN-D4": 24.5, "LC-ωPBE-D3(BJ)": 35.2, "CCSD(T)": 20.7, "ωB97M-V in C-PCM": 7.0}, "energy_without_thermal_terms_by_ωB97M-V_kJ_per_mol": -54.5, "centre": "Si2", "centre's_charge": 1.14, "centre's_neighbours": [{"atoms": "Si2–Si4", "group": "SiH₃, which leaves", "length_ang": 3.209, "bond_order": 0.24, "charge": -0.23}, {"atoms": "Si2–O1", "group": "OH", "length_ang": 1.692, "bond_order": 0.67, "charge": -0.89, "hydrogen_bonds_accepted": 1, "angle_from_the_leaving_atom": 178}, {"atoms": "Si2–Si3", "group": "SiH₃", "length_ang": 2.332, "bond_order": 0.95, "charge": 0.31, "angle_from_the_leaving_atom": 75}, {"atoms": "Si2–O7", "group": "OH", "length_ang": 1.684, "bond_order": 0.68, "charge": -0.88, "hydrogen_bonds_accepted": 1, "angle_from_the_leaving_atom": 81}, {"atoms": "Si2–H10", "group": "H", "length_ang": 1.483, "bond_order": 0.86, "charge": -0.2, "angle_from_the_leaving_atom": 76}]}, {"point": "intermediate 2", "what": "an intermediate with the bond broken and a new group on the centre", "molecules": "Si₂H₆O₂ + SiH₃⁻ + 3 H₂O", "free_energy_at_25_C_kJ_per_mol": {"ωB97M-V": -8.1, "PBE0-D3(BJ)": -0.2, "r²SCAN-D4": -4.9, "LC-ωPBE-D3(BJ)": 14.0, "CCSD(T)": 1.0, "ωB97M-V in C-PCM": -15.5}, "energy_without_thermal_terms_by_ωB97M-V_kJ_per_mol": -77.8, "centre": "Si2", "centre's_charge": 1.22, "centre's_neighbours": [{"atoms": "Si2–Si4", "group": "SiH₃, which leaves", "length_ang": 4.172, "bond_order": 0, "charge": -0.24}, {"atoms": "Si2–O1", "group": "OH", "length_ang": 1.651, "bond_order": 0.77, "charge": -0.94, "hydrogen_bonds_accepted": 0, "angle_from_the_leaving_atom": 115}, {"atoms": "Si2–Si3", "group": "SiH₃", "length_ang": 2.355, "bond_order": 0.93, "charge": 0.28, "angle_from_the_leaving_atom": 67}, {"atoms": "Si2–O6", "group": "OH", "length_ang": 1.656, "bond_order": 0.75, "charge": -0.91, "hydrogen_bonds_accepted": 1, "angle_from_the_leaving_atom": 46}, {"atoms": "Si2–H10", "group": "H", "length_ang": 1.483, "bond_order": 0.88, "charge": -0.19, "angle_from_the_leaving_atom": 138}]}, {"point": "saddle 3", "what": "Between the two ends of its descents, H19 moves from O6 to Si4.", "unstable_mode_per_cm": "1065i", "that_mode_mostly_changes": ["O6–H19", "Si4–H19"], "free_energy_at_25_C_kJ_per_mol": {"ωB97M-V": -2.5, "PBE0-D3(BJ)": 1.4, "r²SCAN-D4": -9.8, "LC-ωPBE-D3(BJ)": 15.3, "CCSD(T)": 6.4, "ωB97M-V in C-PCM": -8.8}, "energy_without_thermal_terms_by_ωB97M-V_kJ_per_mol": -63.2, "centre": "Si2", "centre's_charge": 1.22, "centre's_neighbours": [{"atoms": "Si2–Si4", "group": "SiH₃, which leaves", "length_ang": 4.065, "bond_order": 0, "charge": -0.03}, {"atoms": "Si2–O1", "group": "OH", "length_ang": 1.659, "bond_order": 0.75, "charge": -0.94, "hydrogen_bonds_accepted": 0, "angle_from_the_leaving_atom": 118}, {"atoms": "Si2–Si3", "group": "SiH₃", "length_ang": 2.362, "bond_order": 0.91, "charge": 0.26, "angle_from_the_leaving_atom": 69}, {"atoms": "Si2–O6", "group": "OH", "length_ang": 1.632, "bond_order": 0.83, "charge": -0.98, "hydrogen_bonds_accepted": 1, "angle_from_the_leaving_atom": 43}, {"atoms": "Si2–H10", "group": "H", "length_ang": 1.488, "bond_order": 0.87, "charge": -0.2, "angle_from_the_leaving_atom": 137}], "other_changing_bonds": [{"atoms": "Si4–H19", "length_ang": 1.867, "bond_order": 0.51}, {"atoms": "O6–H19", "length_ang": 1.214, "bond_order": 0.41}]}, {"point": "the products' complex", "molecules": "Si₂H₅O₂⁻ + SiH₄ + 3 H₂O", "free_energy_at_25_C_kJ_per_mol": {"ωB97M-V": -104.1, "PBE0-D3(BJ)": -81.3, "r²SCAN-D4": -97.3, "LC-ωPBE-D3(BJ)": -87.7, "CCSD(T)": -98.7, "ωB97M-V in C-PCM": -104.9}, "energy_without_thermal_terms_by_ωB97M-V_kJ_per_mol": -164.3, "centre": "Si2", "centre's_charge": 1.22, "centre's_neighbours": [{"atoms": "Si2–Si4", "group": "SiH₄, which leaves", "length_ang": 4.232, "bond_order": 0, "charge": 0.57}, {"atoms": "Si2–O1", "group": "OH", "length_ang": 1.67, "bond_order": 0.72, "charge": -0.94, "hydrogen_bonds_accepted": 0}, {"atoms": "Si2–Si3", "group": "SiH₃", "length_ang": 2.364, "bond_order": 0.9, "charge": 0.27}, {"atoms": "Si2–O5", "group": "O", "length_ang": 1.602, "bond_order": 0.95, "charge": -1.08, "hydrogen_bonds_accepted": 2}, {"atoms": "Si2–H10", "group": "H", "length_ang": 1.504, "bond_order": 0.82, "charge": -0.25}]}], "barrier": {"at_25_C_kJ_per_mol": {"ωB97M-V": 48.9, "PBE0-D3(BJ)": 55.7, "r²SCAN-D4": 53.7, "LC-ωPBE-D3(BJ)": 52.2, "CCSD(T)": 58.4, "ωB97M-V in C-PCM": 49.7}, "range_over_the_methods_kJ_per_mol": 9.5, "that_range_as_percent_of_ωB97M-V's_barrier": 19, "by_ωB97M-V_it_runs": "from the reactants' complex to saddle 1", "its_parts_by_ωB97M-V_kJ_per_mol": {"energy_in_a_vacuum": 29.9, "the_continuum": 6.7, "zero_point_energy": 2.5, "thermal_enthalpy": -5.5, "minus_T_times_entropy": 15.3}, "the_same_rise_by_the_structures'_B3LYP-D4_kJ_per_mol": 66.7}, "rates": [{"celsius": 25, "barrier_by_ωB97M-V_kJ_per_mol": 48.9, "log10_of_the_rate_per_second_with_1_mol_per_L_of_etchant": {"ωB97M-V": 4.2, "PBE0-D3(BJ)": 3.0, "r²SCAN-D4": 3.4, "LC-ωPBE-D3(BJ)": 3.6, "CCSD(T)": 2.6, "ωB97M-V in C-PCM": 4.1}, "log10_of_the_dilute_rate_constant_from_the_separate_reactants_by_ωB97M-V_L_per_mol_s": 6.7}, {"celsius": 80, "barrier_by_ωB97M-V_kJ_per_mol": 51.0, "log10_of_the_rate_per_second_with_1_mol_per_L_of_etchant": {"ωB97M-V": 5.3, "PBE0-D3(BJ)": 4.3, "r²SCAN-D4": 4.6, "LC-ωPBE-D3(BJ)": 4.8, "CCSD(T)": 3.9, "ωB97M-V in C-PCM": 5.2}}], "net_reaction": {"about": "That bond's reaction with the neutral reagent, between separate molecules in the continuum with no explicit water, each at 1 mol/L but for water, which is pure. Against eight measured equilibria, ωB97M-V's net reactions are 28 kJ/mol (109%) too favourable for the four in which HF replaces a borate's OH, and 6 (47%) off on average for the rest.", "smiles": "O + O[SiH]([SiH3])[SiH3] >> O[SiH](O)[SiH3] + [SiH4]", "free_energy_at_25_C_kJ_per_mol": {"ωB97M-V": -110.0, "PBE0-D3(BJ)": -87.0, "r²SCAN-D4": -100.7, "LC-ωPBE-D3(BJ)": -95.6, "CCSD(T)": -104.3, "ωB97M-V in C-PCM": -114.3}, "energy_without_thermal_terms_by_ωB97M-V_kJ_per_mol": -95.2}, "starts_in_the_search": 9638, "series": ["Si(SiH₃)–SiH₃, with H or OH on the centre, in which what changes is the number of OH groups on the centre", "SiH(SiH₃)(OH)–SiH₃ with each etchant"], "structures_ang": {"the separate cluster": ["O -0.884 -1.201 -1.616", "Si -0.354 0.138 -0.758", "Si -1.498 0.364 1.288", "Si 1.972 0.069 -0.392", "H -0.777 -2.074 -1.207", "H -0.682 1.289 -1.640", "H -1.045 1.600 1.982", "H -2.969 0.446 1.080", "H -1.213 -0.800 2.169", "H 2.719 -0.046 -1.674", "H 2.406 1.311 0.303", "H 2.326 -1.096 0.463"], "the reactants' complex": ["O -0.059 0.014 0.454", "Si 0.927 -1.004 -0.328", "Si 0.018 -1.738 -2.381", "Si 3.023 -0.033 -0.821", "O -0.804 -0.325 2.952", "O 0.735 2.527 0.771", "O -2.448 0.543 -0.501", "O -3.410 0.372 2.141", "H -0.468 -0.204 2.010", "H 1.225 -2.246 0.461", "H -1.277 -2.458 -2.211", "H 0.952 -2.666 -3.081", "H -0.235 -0.592 -3.300", "H 3.913 -1.003 -1.523", "H 2.878 1.154 -1.711", "H 3.742 0.422 0.403", "H -0.359 0.363 3.468", "H 0.864 2.877 -0.122", "H 0.436 1.581 0.631", "H -1.514 0.356 -0.173", "H -2.411 1.439 -0.868", "H -2.541 0.140 2.540", "H -3.188 0.481 1.189"], "saddle 1": ["O 2.220 -0.308 -1.639", "Si 1.483 -1.268 -0.463", "Si 1.218 -0.355 1.686", "Si -0.258 -2.706 -1.091", "O 0.374 2.767 -0.527", "O -0.284 0.269 -0.894", "O -2.475 0.330 0.508", "O -1.764 2.927 1.290", "H 1.631 0.425 -1.885", "H 2.664 -2.199 -0.272", "H -0.177 -0.461 2.192", "H 1.595 1.087 1.712", "H 2.089 -1.041 2.685", "H -1.402 -2.627 -0.142", "H 0.146 -4.145 -1.145", "H -0.775 -2.364 -2.447", "H 1.223 2.756 -0.062", "H -0.587 0.187 -1.811", "H 0.150 1.786 -0.688", "H -0.979 2.988 0.699", "H -2.378 -0.317 1.222", "H -2.099 2.019 1.108", "H -1.614 0.252 -0.035"], "intermediate 1": ["O -0.521 -1.625 -1.049", "Si 0.714 -0.435 -0.317", "Si -0.539 1.401 -1.126", "Si 2.441 -1.208 -1.725", "O 1.863 0.640 0.670", "O 0.266 1.731 2.514", "O -2.726 -1.405 0.432", "O -2.152 0.283 2.624", "H -0.674 -1.528 -2.001", "H 0.420 -1.113 0.975", "H -0.953 1.197 -2.548", "H -1.808 1.604 -0.366", "H 0.183 2.709 -1.082", "H 1.958 -1.616 -3.078", "H 3.114 -2.415 -1.152", "H 3.525 -0.204 -1.947", "H 2.321 1.321 0.155", "H 0.082 2.640 2.234", "H 0.905 1.374 1.832", "H -2.925 -2.286 0.780", "H -1.924 -1.533 -0.155", "H -2.275 -0.283 1.830", "H -1.296 0.750 2.500"], "saddle 2": ["O -2.059 -0.426 -0.943", "Si -0.748 -1.214 -0.219", "Si -0.508 -0.108 1.819", "Si 1.725 -2.641 1.244", "O -2.523 2.328 -0.618", "O 0.987 1.583 -2.311", "O 0.436 -0.943 -1.385", "O 0.128 3.201 -0.286", "H -2.311 -0.703 -1.838", "H -1.138 -2.643 -0.144", "H -1.664 0.789 2.133", "H -0.401 -1.070 2.947", "H 0.703 0.756 1.802", "H 2.736 -3.589 0.599", "H 0.969 -3.678 2.065", "H 2.627 -2.112 2.353", "H -2.395 1.364 -0.742", "H 0.808 0.662 -2.003", "H 1.940 1.608 -2.487", "H 1.273 -1.335 -1.075", "H -1.615 2.669 -0.457", "H 0.513 2.624 -0.993", "H 0.515 2.876 0.540"], "intermediate 2": ["O 1.737 -1.389 1.094", "Si 1.600 -1.201 -0.540", "Si 2.272 0.971 -1.155", "Si -1.578 1.193 -1.796", "O -1.951 0.284 1.755", "O 0.063 -1.507 -1.074", "O 0.633 0.575 2.557", "O -1.780 -2.319 0.827", "H -1.344 -2.893 1.475", "H 2.480 -2.251 -1.109", "H 3.716 1.141 -0.819", "H 2.117 1.224 -2.611", "H 1.519 2.012 -0.405", "H -0.920 2.429 -2.395", "H -2.137 1.879 -0.544", "H -2.869 1.234 -2.606", "H -0.321 0.531 2.284", "H -2.029 0.800 0.930", "H -0.479 -0.675 -1.358", "H 0.949 1.430 2.227", "H 1.353 -0.670 1.667", "H -1.940 -0.658 1.454", "H -1.092 -2.140 0.143"], "saddle 3": ["O 1.617 -0.772 1.832", "Si 1.767 -1.079 0.208", "Si 2.411 0.915 -0.882", "Si -1.173 0.275 -2.251", "O -2.261 0.573 1.320", "O 0.408 -1.677 -0.469", "O 0.099 1.391 2.412", "O -1.683 -2.103 1.176", "H -2.339 -2.622 0.687", "H 2.857 -2.091 0.141", "H 3.703 1.412 -0.326", "H 2.607 0.728 -2.346", "H 1.412 2.004 -0.695", "H -0.454 1.192 -3.214", "H -1.962 1.298 -1.451", "H -2.274 -0.266 -3.140", "H -0.777 1.152 2.010", "H -2.236 0.865 0.392", "H -0.195 -0.921 -1.203", "H 0.420 2.138 1.883", "H 1.074 0.022 2.082", "H -2.120 -0.407 1.270", "H -0.901 -2.027 0.564"], "the products' complex": ["O 0.184 -1.329 1.170", "Si 1.542 -0.643 0.481", "Si 2.020 1.190 1.895", "Si -2.366 0.970 0.676", "O 1.366 -0.214 -1.052", "O 1.220 2.341 -1.670", "O -0.609 -1.162 -2.452", "O -1.252 -2.960 -0.525", "H -1.229 1.476 -0.124", "H 2.654 -1.645 0.631", "H 0.937 2.215 1.882", "H 3.276 1.884 1.487", "H 2.206 0.780 3.319", "H -3.507 1.912 0.540", "H -2.785 -0.363 0.182", "H -1.984 0.886 2.106", "H 0.156 -0.762 -1.915", "H 0.394 2.655 -1.276", "H 1.262 1.366 -1.421", "H -1.277 -0.462 -2.505", "H -1.082 -2.364 -1.302", "H -0.809 -3.794 -0.745", "H -0.317 -1.978 0.618"]}, "run_times": ["search by a learned potential (OrbMol-v2) plus a model of solvation, 3 runs (11 to 23 atoms): 17 to 1,312 s each on 16 vCPUs (AMD EPYC).", "convergence of saddles, with the descents to their ends, by B3LYP-D4 in C-PCM water, in PySCF, 4 runs (23 atoms): 217 to 1,180 s each on 8 vCPUs (AMD EPYC, Intel Xeon).", "relaxation of the lowest candidates by B3LYP-D4 in C-PCM water, in PySCF, 4 runs (23 atoms): 203 to 919 s each on 8 vCPUs (AMD EPYC).", "vibrations by B3LYP-D4 in C-PCM water, in PySCF, 7 runs (23 atoms): 344 to 704 s each on 16 vCPUs (AMD EPYC, Intel Xeon).", "relaxation of the lowest candidates by B3LYP-D4 in C-PCM water, in PySCF, 5 runs (3 to 12 atoms): 15 to 125 s each on 4 vCPUs (AMD EPYC).", "vibrations by B3LYP-D4 in C-PCM water, in PySCF, 5 runs (3 to 12 atoms): 7 to 205 s each on 4 vCPUs (AMD EPYC).", "search by a learned potential (OrbMol-v2) plus a model of solvation, 3 runs (3 to 10 atoms): 10 to 215 s each on 4 vCPUs (AMD EPYC).", "def2-TZVPD single points in PySCF, in four functionals in SMD water, and in ωB97M-V also in C-PCM and a vacuum, 12 runs (3 to 23 atoms): 18 to 493 s each on 4 vCPUs (AMD EPYC, Intel Xeon)."]}